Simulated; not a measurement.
{"material": "GaSe-type Ga₂SeTe (Se–Ga–Ga–Te from the bottom) on GaSe-type Ga₂SeTe (Te–Ga–Ga–Se from the bottom), parallel", "series": ["One layer on GaSe-type Ga₂SeTe (Te–Ga–Ga–Se from the bottom), parallel, on a common lattice: the upper layer changes", "GaSe-type Ga₂SeTe (Se–Ga–Ga–Te from the bottom) on one layer, parallel, on a common lattice: the lower layer changes", "Bilayers of one compound, of GaSe's type, in which one layer is the mirror image of the other: the compound changes"], "method": "Plane-wave PAW DFT in VASP, with static nuclei and a dipole correction, for a free-standing stack. It's relaxed in r²SCAN+rVV10 at 480 eV and 12×12 k-points, and again in each of rev-vdW-DF2, optB86b-vdW and LDA, on that method's own lattice. The lattice is the lone layer's. HSE06-D3(BJ) gives single points on the r²SCAN+rVV10 structures, at 350 eV and 6×6 k-points. Levels are generalised Kohn–Sham ones, on the mesh and the lines of symmetry, or for HSE06 on its mesh and at the main method's edges and valleys. Spin–orbit coupling is left out unless it's named, and starts with spin were tried in r²SCAN+rVV10. Each layer's type of structure is assumed, and it may never have been made in that form. The whole upper layer is shifted along the cell's long diagonal, and at each shift only its mean place in the plane is held. Each stacking keeps its symmetry, which in the hollows is threefold. Barriers and stresses are read from a Fourier series through those energies and slopes. Real bilayers switch by moving their walls, so the barrier gives no coercive field. The FFT grids are set by hand, so that compared runs share them, and VASP warns wherever one is under its accurate size.", "definitions": "In the eclipsed stacking the facing anions lie over each other, and the hollow ones are a third and two thirds of the cell's long diagonal from it. A stacking's letters are its planes' sites from the bottom, with capitals for the anions and a space between layers. Two layers are parallel if the sites run the same way from the first plane of each to its second. The binding energy is against the layers alone on the same lattice, per area of one interface, and a spacing is between the facing planes of atoms. The potential's step is the electrostatic potential in the vacuum above less that below, and so is positive where the dipole points up. An electron's vacuum level is that much higher below than above. The polarisation is the dipole per area, which is ε₀ times the step. The moved electrons are those that cross the middle of a gap as the layers are put together.", "known_errors": ["Against measurements, r²SCAN+rVV10's mean absolute error, as a share of their mean, is 16% for the steps of BN's and four dichalcogenides' parallel stacks of 2 to 6 layers (chiefly Wang et al., arXiv:2108.07659, and Cao et al., arXiv:2407.20303; 14 values, mostly too low; 18% in changes between like cases, with 13 of 16 the right way; mark met); 2.8% for a BN bilayer's steps up to 1.7 GPa (arXiv:2609.30491; 5 values, mostly too high; 13% in changes between like cases, with 10 of 10 the right way; mark met); 6% for the splittings at K between the layers of WSe₂ (2 values; 36% in changes between like cases, with 1 of 1 the right way; mark met); 7% for bilayers' shear modes (10 values, mostly too low; 29% in changes between like cases, with 4 of 4 the right way; mark met); 6% for their breathing modes (7 values, mostly too low; 48% in changes between like cases, with 5 of 5 the right way; mark met); 51% for a shear wall's width in WS₂ (Weston et al., arXiv:1911.12664, who don't define it; 1 value, too high; mark missed); 0.3% for hexagonal layers' lattice constants, against their bulk crystals' (11 values, mostly too high; 2.2% in changes between like cases, with 53 of 53 the right way; mark met); 1.6% for the distances between layers' middles, against their bulk crystals' (13 values, mostly too high; 3.4% in changes between like cases, with 67 of 67 the right way; mark met). The marks are our own, and were set beforehand.", "Barriers and binding energies weren't checked against measurements. In an early sample of these bilayers, the bridge's energy differs from the RPA's by 6% (40 cases, and 30% at worst) in r²SCAN+rVV10, and by 77% (40 cases, mostly above, and 124% at worst) in HSE06-D3(BJ). Neither the RPA nor HSE06-D3(BJ) has its own spacings, on which that energy depends steeply.", "The LDA has no long-range dispersion. Its binding energies in an early sample of bilayers differ from r²SCAN+rVV10's by 34% (144 cases, mostly below, and 50% at worst).", "In an early sample, Quantum ESPRESSO differs from VASP by 7% (47 cases, mostly below, and at worst −9.9 against +1.9 mV) in the step, and 11% (56 cases, mostly below, and 18% at worst) in the bridge's energy. Each such percentage is the sum of the differences' sizes over the sum of the values'. A later case can differ by more than the sample's worst.", "A Janus layer's own step differs between the codes through Quantum ESPRESSO's potentials, which were made for PBE. In one MoSSe layer its step is 11% under VASP's with PseudoDojo's and 5% over with SG15's, while harder potentials move VASP's by under 2%.", "Band edges and gaps weren't checked against measurements. These methods' gaps, HSE06's included, are usually under a free layer's quasiparticle gap."], "layers_from_the_bottom": [{"layer": "GaSe-type Ga₂SeTe (Te–Ga–Ga–Se from the bottom)", "structure": "of GaSe's type", "r²SCAN+rVV10": {"own_lattice_constant_A": 3.914, "strain_percent": 0.0, "size_of_its_own_step_V": 0.357}}, {"layer": "GaSe-type Ga₂SeTe (Se–Ga–Ga–Te from the bottom)", "structure": "of GaSe's type", "r²SCAN+rVV10": {"own_lattice_constant_A": 3.914, "strain_percent": 0.0, "size_of_its_own_step_V": 0.357}}], "symmetry": "The two hollow stackings are each other's mirror images, with the same energy and opposite dipoles. So only the first is listed, and the bridge and the eclipsed stacking have no vertical dipole.", "lattice_constant_A": {"r²SCAN+rVV10": 3.914, "rev-vdW-DF2": 3.945, "optB86b-vdW": 3.935, "LDA": 3.865}, "binding_energy_in_the_lower_hollow_meV_per_A2": {"r²SCAN+rVV10": 14.74, "LDA": 9.65}, "stackings": {"first hollow": {"sites": "AbbA BccB", "spacing_A": {"r²SCAN+rVV10": 3.23, "rev-vdW-DF2": 3.131, "optB86b-vdW": 3.133, "LDA": 2.996}, "potential's_step_mV": {"r²SCAN+rVV10": -9.7, "rev-vdW-DF2": -13.7, "optB86b-vdW": -14.0, "LDA": -19.7, "HSE06-D3(BJ)": -5.8}, "upward_force_left_on_the_upper_layer_eV_per_A_per_cell": {"HSE06-D3(BJ)": -0.081}, "electrons_moved_up_1e12_per_cm2": {"r²SCAN+rVV10": [0.62]}, "rise_of_the_mean_potential_at_the_atoms_between_the_layers_mV": {"r²SCAN+rVV10": -11.3, "rev-vdW-DF2": -15.9, "rev-vdW-DF2 with spin–orbit coupling": -15.6, "optB86b-vdW": -16.1, "LDA": -23.4, "HSE06": -7.0}, "shear_mode_of_rigid_layers_per_cm": {"r²SCAN+rVV10": 13.2, "optB86b-vdW": 13.6, "LDA": 14.8}, "breathing_mode_of_rigid_layers_per_cm": {"r²SCAN+rVV10": 22.9, "rev-vdW-DF2": 23.1, "optB86b-vdW": 23.2, "LDA": 24.0}, "gap_eV": {"r²SCAN+rVV10": 1.463, "rev-vdW-DF2": 0.933, "rev-vdW-DF2 with spin–orbit coupling": 0.783, "optB86b-vdW": 0.997, "LDA": 1.04, "HSE06": 1.833}, "valence_and_conduction_edges_against_the_vacuum_above_eV": {"r²SCAN+rVV10": [-5.216, -3.754], "rev-vdW-DF2": [-5.163, -4.23], "rev-vdW-DF2 with spin–orbit coupling": [-4.981, -4.199], "optB86b-vdW": [-5.135, -4.139], "LDA": [-5.118, -4.078], "HSE06": [-5.448, -3.615]}, "their_places": {"r²SCAN+rVV10": ["0.07 of the way from Γ to K, with 50% and 50% on the layers from the bottom", "Γ, with 48% and 52% on the layers from the bottom"], "rev-vdW-DF2 with spin–orbit coupling": ["Γ, with 0% and 100% on the layers from the bottom", "Γ, with 47% and 53% on the layers from the bottom"], "HSE06": ["0.07 of the way from Γ to K, with 50% and 50% on the layers from the bottom", "Γ, with 48% and 52% on the layers from the bottom"]}}, "bridge": {"sites": "midway between the hollows", "energy_over_the_first_hollow_meV_per_cell": {"r²SCAN+rVV10": 17.8, "LDA": 19.97, "HSE06-D3(BJ)": 26.57}, "spacing_A": {"r²SCAN+rVV10": 3.369, "LDA": 3.167}, "upward_force_left_on_the_upper_layer_eV_per_A_per_cell": {"HSE06-D3(BJ)": -0.078}}, "eclipsed": {"sites": "AbbA AbbA", "energy_over_the_first_hollow_meV_per_cell": {"r²SCAN+rVV10": 80.3, "LDA": 73.95, "HSE06-D3(BJ)": 123.73}, "spacing_A": {"r²SCAN+rVV10": 3.994, "rev-vdW-DF2": 3.89, "optB86b-vdW": 3.876, "LDA": 3.849}, "upward_force_left_on_the_upper_layer_eV_per_A_per_cell": {"HSE06-D3(BJ)": -0.069}}}, "sliding_between_the_hollows": {"change_in_the_step_from_the_first_to_the_second_mV": {"r²SCAN+rVV10": 19.3, "rev-vdW-DF2": 27.4, "optB86b-vdW": 28.1, "LDA": 39.4, "HSE06-D3(BJ)": 11.6}, "half_the_change_in_polarisation_pC_per_m": {"r²SCAN+rVV10": 0.085, "rev-vdW-DF2": 0.121, "optB86b-vdW": 0.124, "LDA": 0.174, "HSE06-D3(BJ)": 0.051}, "methods_agree_on_that_change's_sign": "yes", "barrier_from_the_lower_hollow_meV_per_cell": {"r²SCAN+rVV10": 17.8, "LDA": 19.97}, "barrier_from_the_lower_hollow_meV_per_A2": {"r²SCAN+rVV10": 1.341, "LDA": 1.543}, "largest_shear_stress_out_of_the_lower_hollow_MPa": {"r²SCAN+rVV10": 294.0, "LDA": 355.0}}, "lone_wall_between_opposite_domains": {"model": "These are worked out from each method's sliding curve and the layer's stiffness, by the continuum Frenkel–Kontorova model of two flat sheets that share the strain, and not from a cell with a wall in it. A shear wall runs along the slip, and a tensile one across it. The width is the slip over its steepest gradient.", "layer's_C11_and_C12_N_per_m": {"r²SCAN+rVV10": [72.2, 17.4], "rev-vdW-DF2": [63.9, 13.8], "optB86b-vdW": [65.1, 14.3], "LDA": [71.2, 16.0]}, "shear_wall's_energy_eV_per_nm": {"r²SCAN+rVV10": 0.724, "optB86b-vdW": 0.718, "LDA": 0.777}, "shear_wall's_width_nm": {"r²SCAN+rVV10": 4.03, "optB86b-vdW": 3.81, "LDA": 3.73}, "tensile_wall's_energy_eV_per_nm": {"r²SCAN+rVV10": 1.176, "optB86b-vdW": 1.149, "LDA": 1.248}, "tensile_wall's_width_nm": {"r²SCAN+rVV10": 6.55, "optB86b-vdW": 6.1, "LDA": 5.99}}, "r²SCAN+rVV10_along_the_long_diagonal": {"shift_from_the_eclipsed_stacking_A": [0.0, 1.13, 2.26, 2.825, 3.39], "energy_meV_per_cell": [80.3, 51.76, 0.0, 10.11, 17.8], "spacing_A": [3.994, 3.665, 3.23, 3.305, 3.369], "potential's_step_mV": [0.0, -1.3, -9.7, -6.1, 0.0]}, "second_code": {"method": "rev-vdW-DF2 in Quantum ESPRESSO, with PseudoDojo's norm-conserving potentials at 90 Ry, on VASP's structures", "bridge's_energy_over_the_first_hollow_meV_per_cell": {"Quantum ESPRESSO": 16.37}, "first_hollow's_step_mV": {"VASP": -13.7, "Quantum ESPRESSO": -13.1}}, "r²SCAN+rVV10_structure_in_the_first_hollow": {"cell_A": [[3.39, -1.9572, 0.0], [3.39, 1.9572, 0.0], [0.0, 0.0, 27.0]], "fractional_positions": {"Te": "0.0000 0.0000 0.2606; 0.3333 0.3333 0.7393", "Ga": "0.3333 0.3333 0.3099; 0.3333 0.3333 0.3998; 0.6667 0.6667 0.6002; 0.6667 0.6667 0.6901", "Se": "0.0000 0.0000 0.4402; 0.3333 0.3333 0.5598"}}, "run_times": ["rev-vdW-DF2 single point in Quantum ESPRESSO, 2 runs (8 atoms): 530 to 542 s each on 16 vCPUs (AMD EPYC)."]}